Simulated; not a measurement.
{"formula": "Sb2S3", "space_group": "C2/m", "property": "Seebeck coefficient against doping and temperature", "of": {"carriers": "holes"}, "method": {"name": "Boltzmann equation at a constant relaxation time, on r²SCAN's bands with spin–orbit coupling and without rVV10", "program": "The DFT code and BoltzTraP2 26.3.1", "known_error": "In our only tests with gaps over 1 eV in r²SCAN, on three oxides and TiCoSb, whose gaps reach 2.2 eV, it fell short of all 14 measured coefficients, typically by a third. Our checks add no k-points between the lines that a note describes, so a value can occasionally be off by several times what they show, above all where many bands cross near an edge, as in a supercell."}, "notes": ["Each mass is that of one parabolic band with as many holes and the same conductivity or Seebeck coefficient.", "The values without an axis are for grains of all orientations side by side. In so low a symmetry the axes are the conductivity's principal ones, which are found anew at each doping and temperature.", "While one sign of carrier conducts, the coefficient depends on how the relaxation time changes with energy, and not on its length. The second set of values has scattering in proportion to the density of states, which in doped crystals missed measurements by more, nearly always falling short, and sometimes had the wrong sign.", "The highest power factor is sought among the dopings of 10¹⁷ to 10²¹ per cm³ that give the coefficient the carriers' own sign, and leave the Fermi level within 0.5 eV of the gap.", "Doping only moves the Fermi level in the static crystal's bands, which is crude at 10²¹ per cm³. Phonon drag and polarons are left out, and whether the crystal can be so doped or so heated isn't calculated.", "The remaining notes are on the crystal's structure and ground state.", "The gap in r²SCAN+rVV10 is typically 20 to 30% too narrow, by our tests."], "caution": "Some of these results are doubtful; see the notes after them.", "values": {"net_doping_per_cm3": [1e+18, 1e+19, 1e+20, 1e+21], "seebeck_coefficient_microvolt_per_K": {"300 K": [668, 470, 271, 79], "600 K": [721, 523, 324, 123], "900 K": [731, 552, 354, 154]}, "seebeck_coefficient_with_scattering_by_density_of_states_microvolt_per_K": {"300 K": [659, 460, 261, 73], "600 K": [708, 510, 311, 109], "900 K": [653, 534, 335, 132]}, "seebeck_coefficient_by_axis_microvolt_per_K": {"best conducting": {"300 K": [660, 461, 262, null], "600 K": [705, 507, 307, 140], "900 K": [748, 570, 372, 172]}, "second": {"300 K": [680, 481, 282, null], "600 K": [738, 539, 340, 102], "900 K": [719, 529, 330, 126]}, "third": {"300 K": [667, 469, 270, 79], "600 K": [723, 524, 325, 126], "900 K": [700, 558, 360, 163]}}, "conductivity_over_relaxation_time_1e18_per_ohm_m_s": {"300 K": [0.016, 0.16, 1.7, 19], "600 K": [0.017, 0.17, 1.7, 17], "900 K": [0.017, 0.17, 1.6, 16]}, "conductivity_over_relaxation_time_by_axis_1e18_per_ohm_m_s": {"best conducting": {"300 K": [0.024, 0.24, 2.5, 25], "600 K": [0.024, 0.24, 2.4, 25], "900 K": [0.024, 0.24, 2.4, 24]}, "second": {"300 K": [0.019, 0.19, 2.0, 25], "600 K": [0.023, 0.23, 2.3, 21], "900 K": [0.021, 0.21, 2.0, 18]}, "third": {"300 K": [0.005, 0.05, 0.51, 5.7], "600 K": [0.0053, 0.053, 0.54, 5.4], "900 K": [0.0054, 0.052, 0.52, 5.0]}}, "undoped_seebeck_coefficient_microvolt_per_K": {"600 K": -569, "900 K": -361}, "undoped_seebeck_coefficient_with_scattering_by_density_of_states_microvolt_per_K": {"600 K": -1027, "900 K": -666}, "undoped_seebeck_coefficient_by_axis_microvolt_per_K": {"best conducting": {"600 K": -590, "900 K": -386}, "second": {"600 K": -958, "900 K": -458}, "third": {"600 K": -107, "900 K": -201}}, "undoped_conductivity_over_relaxation_time_1e18_per_ohm_m_s": {"600 K": 3.2e-05, "900 K": 0.0038}, "undoped_conductivity_over_relaxation_time_by_axis_1e18_per_ohm_m_s": {"best conducting": {"600 K": 4.3e-05, "900 K": 0.0057}, "second": {"600 K": 2.8e-05, "900 K": 0.0031}, "third": {"600 K": 2.5e-05, "900 K": 0.0027}}, "undoped_carriers_of_each_sign_per_cm3": {"600 K": 470000000000000.0, "900 K": 6.3e+16}, "fermi_level_below_the_valence_band_top_eV": {"300 K": [-0.14, -0.08, -0.02, 0.1], "600 K": [-0.32, -0.2, -0.08, 0.08], "900 K": [-0.52, -0.34, -0.16, 0.06]}, "conductivity_mass_in_electron_masses": {"300 K": [1.7, 1.7, 1.7, 1.5], "600 K": [1.6, 1.6, 1.6, 1.6], "900 K": [1.7, 1.7, 1.7, 1.8]}, "seebeck_mass_in_electron_masses": {"300 K": [3.9, 3.9, 3.7, 2.8], "600 K": [2.9, 2.9, 2.9, 2.3], "900 K": [2.4, 2.4, 2.4, 2.1]}, "highest_power_factor_over_relaxation_time_1e10_W_per_m_K2_s": {"300 K": 16, "600 K": 29, "900 K": 38}, "doping_at_that_power_factor_per_cm3": {"300 K": 4e+20, "600 K": 5e+20, "900 K": 7e+20}, "seebeck_coefficient_at_that_power_factor_microvolt_per_K": {"300 K": 156, "600 K": 176, "900 K": 180}, "gap_of_these_bands_eV": 1.33}, "structure": {"cell": {"a": 14.374, "b": 3.793, "c": 9.482, "beta": 97.82}, "sites": [["Sb", "4i", 0.0068, 0, 0.2928], ["Sb", "4i", 0.2461, 0, 0.6832], ["S", "4i", 0.1509, 0, 0.1715], ["S", "4i", 0.3533, 0, 0.5034], ["S", "4i", 0.4301, 0, 0.1468]], "relaxed_in": "r²SCAN+rVV10", "starting_structure": "a guess, made by putting other elements into another crystal's structure, and relaxing or resizing it with learned potentials"}, "ground_state": {"method": "r²SCAN+rVV10", "program": "dft", "energy_above_hull_meV_per_atom": 41, "magnetic_order": "none"}, "notes_on_the_results": {"notes": ["The undoped crystal's own electrons and holes change the coefficient by 10 μV/K or more up to 10¹⁸ per cm³ at 900 K, and the second set's often at heavier doping and lower temperature too. Those values hang on the gap, and on giving electrons and holes the same relaxation time. r²SCAN usually makes a gap too narrow. HSE06 gives these bands a gap of 1.69 eV.", "The bands have a gap of 1.33 eV, against a gap of 1.37 eV without spin–orbit coupling.", "Within 0.3 eV of their top, the valence bands have maxima at Γ (one valley) and at the zone-boundary point k = (1, 0, −0.5) (one valley, 0.05 eV lower). Here k is in the reciprocal axes of the conventional cell. Valleys with a barrier of under 15 meV between them count as one. Where two bands cross, the interpolation can make the crossing look like a valley.", "The sums count the calculated bands' states within 1.2 eV of the band edges, with BoltzTraP2's limit on the Fermi function's argument (fd._FD_XMAX) set to 60. For the second set, our script finds the mean squared velocity at each energy in bins of 0.005 meV, on up to eight randomly shifted k-meshes.", "BoltzTraP2 interpolated the bands from 849 k-points that symmetry leaves distinct, and misses further points near the edges by about 1 meV. The crystal's lattice planes lie up to 9.4 Å apart, so each k-point near a band edge was put on a line of 12 across the zone, at right angles to those planes. As a check, the sums were repeated with lines of half as many, and with a Fourier series that is smoother from one line to the next, each time with other random shifts. That changes the given tables of Seebeck coefficients and conductivities by 5% or less, with a coefficient's size taken as at least 86 μV/K and at most 500. Any that it changes by over 5%, or doesn't give, is null, as is an axis's coefficient wherever its conductivity is. So is any mass or power factor that rests on one, or itself changes by over 10%, or whose best doping isn't settled.", "The undoped values hang on the gap, and the coefficient above all on the assumption that electrons and holes have the same relaxation time. At 600 and 900 K they hold only for a perfect crystal, since a real one's defects can outnumber so few carriers. At 300 K so few carriers cross the gap that they aren't given.", "The remaining notes are on the crystal's structure and ground state.", "Started from a learned potential's guess instead, DFT relaxes the crystal into another form, with space group C2/m and 24.91 Å³ per atom, which is 13 meV per atom lower.", "The crystal lies 41 meV per atom above another structure of this formula, one from the Materials Project in space group Pnma."]}, "run_times": {"this_property": ["r²SCAN single point, 2 runs (10 atoms): 8 s (40 k-points) and 14 s (144 k-points) on 4 vCPUs (AMD EPYC).", "r²SCAN single point with band energies (10 atoms, 40 k-points, bands at 98 k-points): 8 s on 16 vCPUs (AMD EPYC).", "r²SCAN single point with band energies, 3 runs (10 atoms, 40 k-points): from 8 s (bands at 10 k-points) to 13 s (bands at 65 k-points) on 4 vCPUs (AMD EPYC), summing to 34 s.", "r²SCAN+SOC single point with band energies, 5 runs (10 atoms, 40 k-points): from 16 s (bands at 43 k-points) to 82 s (bands at 225 k-points) on 16 vCPUs, summing to 4.3 min.", "BoltzTraP2, band interpolation and Boltzmann transport, 3 runs (10 atoms, 9 bands): from 13 s (669 irreducible k-points) to 16 s (849 irreducible k-points) on 4 vCPUs (AMD EPYC), summing to 44 s.", "BoltzTraP2, band interpolation and search for valleys (10 atoms, 9 bands, 405 irreducible k-points): 6 s on 4 vCPUs (AMD EPYC).", "Together these used 78 vCPU-minutes."]}}